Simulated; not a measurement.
{"material": "Mo(110) on ZrN(110) (rock salt structure)", "family": "metal films on conducting carbides and nitrides", "design": {"metal": "Mo(110)", "substrate": "ZrN(110)"}, "interface": "Mo(110) on ZrN(110) (rock salt structure)", "metal_structure": "bcc", "model": "A clean film on a clean face, at 0 K. It is strained to a common cell with at least six of its atoms to a layer, and never to a smaller one or a multiple of that, even where the two lattices match, so it usually meets the face at many different sites. The work of adhesion is the work to part them, or twice the metal's surface energy if that is less. The contact angle follows from it by the Young–Dupré equation.", "method": "r²SCAN+rVV10 with PAW at 450 eV, in the DFT code. The learned potential PET-MAD searched for the face's reconstruction and the film's placing, and DFT relaxed the lowest that it found, with the ceramic's lower half held and the film's outer layers rigid. There is no dipole correction. Each material's crystal and surface energy, and an insulator's band edges, were calculated once beforehand, and aren't among this design's timed runs.", "check_against_measurements": {"summary": "The work of adhesion was compared with published wetting, mostly read at second hand (Samsonov 1980, Xiao 1996, Nicholas 1998, Frage 2002, and others). Nearly all is of liquid drops, whose works were divided by 0.78, the median ratio of the liquids' measured tensions to the calculated surface energies. Only six pairs on these crystals were scored, too few for a verdict. Changes between Ag, Cu, Co and Ni on TiN were 0.89 J/m² off, against 1.68 for predicting none. The one change of substrate was 2.7 J/m² off, against a single doubtful angle for Co on ZrN, so the least change is supported only for a change of metal. On TiN and TiC, Ag, Cu, Co and Sn came out 0.5 to 1.2 J/m² too high. Pairs that reacted in the laboratory or were disputed were left out, though some are allowed here, such as Co on TiC. The angle was not scored, and the height is unchecked. Those six are all on the rock salt structure. Two that were found later, Cu on Mo₂C and Ag on Ti₂SnC, were missed by 0.1 and 0.2 J/m². The second was calculated to wet fully, so its value is just twice silver's surface energy. The other structures are unchecked, as are films of Sb, Bi and compounds.", "properties": {"work of adhesion": {"bar": "missed, with an error in a change of 1.30 J/m² where at most 0.45 was allowed, on 4 independent changes where 8 were needed", "least_change_taken_as_resolved": "1.5 J/m²"}}}, "caution": "Some of these results are doubtful; see the notes after them.", "work_of_adhesion_J_per_m2": 3.87, "work_to_part_J_per_m2": 3.87, "work_to_part_before_sides_relax_J_per_m2": 4.28, "work_to_part_by_PET_MAD_J_per_m2": 3.36, "contact_angle_degrees": 82, "metal_surface_energy_J_per_m2": 3.37, "ceramic_surface_energy_mean_of_both_faces_J_per_m2": 3.06, "first_layer_above_highest_ceramic_atom_angstrom": 2.14, "first_layer_to_nearest_ceramic_atom": {"Mo–Zr": {"least_angstrom": 2.76, "mean_angstrom": 2.83}, "Mo–N": {"least_angstrom": 2.15, "mean_angstrom": 2.71}}, "area_angstrom2": 44.4, "film_principal_strains": [0.0296, 0.0296], "angle_as_laid_between_film_shortest_in_plane_bond_and_face_shortest_repeat_degrees": 15.8, "k_mesh": [5, 3, 1], "structure_relaxed_by_PET_MAD": {"cell_angstrom": [[3.237, 4.577, 0.0], [-6.473, 4.577, 0.0], [0.0, 0.0, 27.808]], "elements": ["Zr", "Zr", "Zr", "N", "N", "N", "Zr", "Zr", "Zr", "N", "N", "N", "Zr", "Zr", "Zr", "N", "N", "N", "Zr", "Zr", "Zr", "N", "N", "N", "Zr", "Zr", "Zr", "N", "N", "N", "Zr", "Zr", "Zr", "N", "N", "N", "Mo", "Mo", "Mo", "Mo", "Mo", "Mo", "Mo", "Mo", "Mo", "Mo", "Mo", "Mo", "Mo", "Mo", "Mo", "Mo", "Mo", "Mo", "Mo", "Mo", "Mo", "Mo", "Mo", "Mo"], "positions_angstrom": [[-1.617, 6.868, 5.529], [1.619, 2.29, 5.529], [-1.617, 2.29, 5.529], [-1.617, 4.578, 5.5], [-4.854, 4.578, 5.5], [1.619, 4.578, 5.5], [-3.235, 4.578, 6.931], [-6.472, 4.578, 6.931], [0.001, 4.578, 6.931], [-3.236, 6.867, 6.994], [0.001, 2.29, 6.994], [-3.236, 2.29, 6.994], [-1.618, 6.866, 8.634], [1.618, 2.289, 8.634], [-1.618, 2.289, 8.634], [-1.618, 4.577, 8.634], [-4.855, 4.577, 8.634], [1.618, 4.577, 8.634], [-3.236, 4.574, 10.256], [-0.002, 0.002, 10.261], [-0.006, 4.585, 10.255], [-3.228, 6.869, 10.285], [-0.01, 2.289, 10.285], [-3.236, 2.29, 10.278], [-1.609, 6.872, 11.976], [-4.862, 6.868, 11.937], [-1.639, 2.287, 11.98], [-1.621, 4.577, 11.882], [-4.884, 4.582, 11.899], [1.642, 4.574, 11.898], [-3.244, 4.607, 13.417], [-0.003, 0.001, 13.521], [-0.002, 4.552, 13.416], [-3.252, 6.852, 13.443], [0.014, 2.306, 13.445], [-3.236, 2.289, 13.628], [-0.834, 5.809, 15.72], [0.826, 7.932, 15.722], [-1.831, 8.822, 15.927], [-4.652, 9.497, 15.927], [-3.494, 6.56, 15.58], [-2.988, 11.76, 15.578], [-0.309, 4.202, 17.871], [1.35, 6.515, 17.894], [-1.359, 7.226, 17.894], [-4.074, 7.986, 17.878], [0.301, 9.539, 17.87], [-2.41, 10.333, 17.878], [-0.813, 5.724, 20.085], [0.805, 8.013, 20.085], [-1.892, 8.776, 20.085], [-4.589, 9.539, 20.085], [-3.51, 6.487, 20.085], [-2.971, 11.827, 20.085], [-0.274, 4.199, 22.308], [1.344, 6.487, 22.308], [-1.353, 7.25, 22.308], [-4.05, 8.013, 22.308], [0.265, 9.539, 22.308], [-2.432, 10.302, 22.308]]}, "structure_relaxed_by_DFT": {"cell_angstrom": [[3.237, 4.577, 0.0], [-6.473, 4.577, 0.0], [0.0, 0.0, 27.808]], "elements": ["Zr", "Zr", "Zr", "N", "N", "N", "Zr", "Zr", "Zr", "N", "N", "N", "Zr", "Zr", "Zr", "N", "N", "N", "Zr", "Zr", "Zr", "N", "N", "N", "Zr", "Zr", "Zr", "N", "N", "N", "Zr", "Zr", "Zr", "N", "N", "N", "Mo", "Mo", "Mo", "Mo", "Mo", "Mo", "Mo", "Mo", "Mo", "Mo", "Mo", "Mo", "Mo", "Mo", "Mo", "Mo", "Mo", "Mo", "Mo", "Mo", "Mo", "Mo", "Mo", "Mo"], "positions_angstrom": [[-1.617, 6.868, 5.529], [1.619, 2.29, 5.529], [-1.617, 2.29, 5.529], [-1.617, 4.578, 5.5], [-4.854, 4.578, 5.5], [1.619, 4.578, 5.5], [-3.235, 4.578, 6.931], [-6.472, 4.578, 6.931], [0.001, 4.578, 6.931], [-3.236, 6.867, 6.994], [0.001, 2.29, 6.994], [-3.236, 2.29, 6.994], [-1.618, 6.866, 8.634], [1.618, 2.289, 8.634], [-1.618, 2.289, 8.634], [-1.618, 4.577, 8.634], [-4.855, 4.577, 8.634], [1.618, 4.577, 8.634], [-3.233, 4.566, 10.27], [-0.001, -0.0, 10.263], [-0.006, 4.588, 10.27], [-3.232, 6.866, 10.268], [-0.006, 2.287, 10.268], [-3.238, 2.288, 10.267], [-1.599, 6.857, 11.953], [-4.857, 6.866, 11.92], [-1.643, 2.297, 11.954], [-1.62, 4.577, 11.858], [-4.882, 4.581, 11.868], [1.642, 4.573, 11.868], [-3.244, 4.594, 13.387], [-0.002, -0.001, 13.455], [0.003, 4.562, 13.386], [-3.267, 6.846, 13.398], [0.026, 2.309, 13.399], [-3.238, 2.289, 13.558], [-0.846, 5.81, 15.694], [0.844, 7.929, 15.695], [-1.837, 8.797, 15.871], [-4.639, 9.518, 15.87], [-3.473, 6.588, 15.526], [-3.001, 11.728, 15.525], [-0.298, 4.183, 17.838], [1.357, 6.516, 17.85], [-1.36, 7.224, 17.851], [-4.092, 8.001, 17.847], [0.295, 9.556, 17.839], [-2.384, 10.316, 17.847], [-0.811, 5.726, 20.005], [0.807, 8.014, 20.005], [-1.89, 8.777, 20.005], [-4.587, 9.54, 20.005], [-3.508, 6.488, 20.005], [-2.969, 11.828, 20.005], [-0.272, 4.2, 22.228], [1.347, 6.488, 22.228], [-1.35, 7.251, 22.228], [-4.048, 8.014, 22.228], [0.268, 9.54, 22.228], [-2.429, 10.303, 22.228]]}, "notes_on_the_results": {"known_limit": "The work to part is the strained film's, while the metal's surface energy is the unstrained one. The contact angle, the cap on the work of adhesion and any interface energy therefore mix the two, and may be biased where the strain changes the film's area by over 5%, as it does in this cell. The size of that bias wasn't calculated. "}, "run_times": ["search of a film's placings with PET-MAD (60 atoms): 39 s on 16 vCPUs (AMD EPYC).", "r²SCAN+rVV10 relaxation of a slab, 5 runs (24 to 60 atoms): 33 to 139 s each on 16 vCPUs (AMD EPYC, Intel Xeon)."]}